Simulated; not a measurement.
{"formula": "Ba3MgNb2O9", "space_group": "P-3m1", "property": "relaxed structure and ground state", "method": {"name": "PBEsol", "program": "dft", "in_general": "The crystal is relaxed with density functional theory in a plane-wave PAW code, using PBEsol, a GGA functional, with spin. DFT starts from a learned potential's guess (PET-MAD or PET-OMat) where that lies near the starting structure, and from the starting structure too where the guess goes far. A few collinear magnetic orders are tried wherever a moment survives, and the relaxation keeps the starting symmetry unless such an order lowers it. All this is at 0 K, for perfectly ordered crystals, without zero-point energy, spin–orbit coupling, a Hubbard U or long-range dispersion forces."}, "structure": {"cell": {"a": 5.751, "c": 7.059}, "sites": [["Ba", "1a", 0, 0, 0], ["Ba", "2d", "1/3", "2/3", 0.3333], ["Mg", "1b", 0, 0, 0.5], ["Nb", "2d", "1/3", "2/3", 0.8215], ["O", "3e", 0.5, 0, 0], ["O", "6i", 0.1712, 0.8288, 0.6743]], "relaxed_in": "PBEsol", "starting_structure": "a measured one from the Crystallography Open Database", "before_relaxation": {"space_group": "P-3m1", "cell": {"a": 5.775, "c": 7.088}, "sites": [["Ba", "1a", 0, 0, 0], ["Ba", "2d", "1/3", "2/3", 0.3319], ["Mg", "1b", 0, 0, 0.5], ["Nb", "2d", "1/3", "2/3", 0.8208], ["O", "3e", 0.5, 0, 0], ["O", "6i", 0.1706, 0.8294, 0.6743]]}}, "values": {"volume_Å3_per_atom": 13.48, "density_g_per_cm3": 6.29, "formation_energy_eV_per_atom": -3.025, "band_gap_eV": 2.86, "least_direct_gap_eV": 3.07, "magnetic_order": "none"}, "measured": ["Measured at an unlisted temperature: a = 5.775 Å and c = 7.088 Å (Lufaso, Chemistry of Materials, 2004; COD 4000398). The relaxed volume is 1.2% smaller. In the measured cell, the relaxed fractional coordinates put every atom within 0.01 Å of its measured place."], "notes_on_the_results": {"notes": ["Relaxed Ba₃MgNb₂O₉: space group P-3m1, 15 atoms in the primitive cell, 13.48 Å³ per atom, 6.29 g/cm³", "Neighbours: Ba1 has 12 O (6 at 2.86 and 6 at 2.88 Å) [BaO₁₂ cuboctahedron]. Ba2 has 12 O (9 at 2.88 and 3 at 2.90 Å) [BaO₁₂ cuboctahedron]. Mg has 6 O at 2.10 Å [MgO₆ octahedron]. Nb has 6 O (3 at 1.92 and 3 at 2.08 Å) [NbO₆ octahedron, angles 87 to 93°]. O1 has 2 Nb at 2.08 Å (180° apart) and 4 Ba at 2.88 Å. O2 has 1 Nb at 1.92 Å, 1 Mg at 2.10 Å and 4 Ba (1 at 2.86, 2 at 2.88 and 1 at 2.90 Å). The shortest Ba–Nb distance is 3.45 Å and Ba–Mg 3.52 Å.", "Formation energy: −3.025 eV per atom, from bcc Ba (space group Im-3m), hcp Mg (space group P6_3/mmc), bcc Nb (space group Im-3m) and O₂ molecules.", "Magnetism: no moments survive from a start with parallel spins.", "Band gap (PBEsol): 2.86 eV, indirect, from A to Γ. The least direct gap is 3.07 eV, at a point near k = (0, 0, 0.1). Here k is in the reciprocal axes of the conventional cell."]}, "run_times": {"this_calculation": ["PBEsol single point, 2 runs (15 atoms): 9 s (4×4×4 k-mesh, spin-polarised) and 13 s (243 k-points) on 4 vCPUs (Intel Xeon).", "PBEsol relaxation (15 atoms, 4×4×4 k-mesh, 7 steps): 13 s on 4 vCPUs (Intel Xeon).", "PBEsol single point with band energies, 3 runs (15 atoms, 4×4×4 k-mesh): from 7 s (bands at 7 k-points) to 12 s (bands at 39 k-points) on 4 vCPUs (Intel Xeon), summing to 27 s.", "Together these used 4.1 vCPU-minutes."]}}